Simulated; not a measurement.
{"formula": "Tl4Sm3ErS8", "space_group": "R-3m", "property": "band gap", "method": {"name": "HSE06, without phonons or spin–orbit coupling, but for the values that name the coupling", "program": "our DFT code", "known_error": "In our tests on six semiconductors with 4f electrons in the core, HSE06's gap was narrower than the measured one, mostly an edge of absorption, by 0.35 eV on average and by up to 0.6."}, "notes": ["Whether the gap is direct is left open, since the calculated cell is nearly 4 copies of a smaller one, whose bands it folds together.", "Real 4f levels can lie within the gap, and absorb light below it.", "The remaining notes are on the crystal's structure and ground state.", "Sm and Er are calculated as trivalent, with their 4f electrons held in the core, so those moments and levels are left out. Their PAW files are pslibrary's, regenerated with an added f projector that was set by agreement with VASP.", "Sm's empty 4f level may really lie below the conduction band, and narrow the gap.", "The ground state's values with spin–orbit coupling are our DFT code's without it, plus the changes that VASP finds in r²SCAN, since our DFT code can't add it with our PAW files that hold 4f electrons in the core."], "structure": {"cell": {"a": 8.095, "c": 22.345}, "sites": [["Tl", "3a", 0, 0, 0], ["Tl", "9e", 0.5, 0, 0], ["Sm", "9d", 0.5, 0, 0.5], ["Er", "3b", 0, 0, 0.5], ["S", "6c", 0, 0, 0.2351], ["S", "18h", 0.163, 0.837, 0.5673]], "relaxed_in": "r²SCAN+rVV10", "starting_structure": "a calculated one from the Alexandria database"}, "values": {"band_gap_eV": 2.12, "gap_type": null, "least_direct_gap_eV": null, "band_gap_with_spin_orbit_eV": 2.1}, "ground_state": {"method": "r²SCAN+rVV10", "program": "our DFT code", "energy_above_hull_meV_per_atom": 3, "band_gap_eV": 1.71, "band_gap_with_spin_orbit_eV": 1.68, "magnetic_order_without_4f_moments": "none"}, "notes_on_the_results": {"notes": ["The gap with spin–orbit coupling is HSE06's, less the 0.02 eV that the coupling takes from the gap in VASP's r²SCAN on this structure. That is only an estimate. The coupling can't be added in our DFT code, since our PAW files with 4f electrons in the core are only scalar-relativistic."]}, "run_times": {"this_property": ["Our DFT code, HSE06 single point with band energies (16 atoms, 25 k-points, bands at 3 k-points): 72 s on 16 vCPUs (AMD EPYC)."]}}